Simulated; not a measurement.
{"formula": "Ba2MgAlTe5", "space_group": "Cmc2_1", "property": "electric field gradients and quadrupole couplings", "method": {"name": "r²SCAN+rVV10", "program": "dft", "known_error": "In our tests on 74 crystals, 83 quadrupole couplings of various elements lay typically 10% from the measured ones, and within 25% four times in five, though small ones can be far off."}, "notes": ["The gradients are for atoms at rest. Vzz is the tensor's principal value of largest size. A coupling is the size of eQVzz/h, for the isotope's tabulated quadrupole moment Q (Stone, IAEA, INDC(NDS)-0833, 2021). A site's number counts its element's sites in the structure's order.", "Spin–orbit coupling is left out, which can move the gradients at and beside Te. In our tests it moved some heavy elements' by next to nothing, and Bi's in Bi₂Se₃ by over half."], "caution": "Some of these results are doubtful; see the notes after them.", "values": {"sites": {"Ba1": {"Vzz_1e21_V_per_m2": -3.99, "asymmetry": 0.87, "isotope": "137Ba", "quadrupole_coupling_size_MHz": 22.8, "highest_NQR_line_MHz": 12.8}, "Ba2": {"Vzz_1e21_V_per_m2": 4.03, "asymmetry": 0.49, "isotope": "137Ba", "quadrupole_coupling_size_MHz": 23.0, "highest_NQR_line_MHz": 12.0}, "Mg": {"Vzz_1e21_V_per_m2": 0.56, "asymmetry": 0.14, "isotope": "25Mg", "quadrupole_coupling_size_MHz": 2.69, "highest_NQR_line_MHz": 0.803}, "Al": {"Vzz_1e21_V_per_m2": -0.9, "asymmetry": 0.35, "Vzz_axis": "towards a neighbouring Te", "isotope": "27Al", "quadrupole_coupling_size_MHz": 3.18, "highest_NQR_line_MHz": 0.933}, "Te1": {"Vzz_1e21_V_per_m2": 21.3, "asymmetry": 0.5}, "Te2": {"Vzz_1e21_V_per_m2": 20.9, "asymmetry": 0.5}, "Te3": {"Vzz_1e21_V_per_m2": 16.1, "asymmetry": 0.28}, "Te4": {"Vzz_1e21_V_per_m2": -8.67, "asymmetry": 0.94}, "Te5": {"Vzz_1e21_V_per_m2": 27.8, "asymmetry": 0.02}}}, "structure": {"cell": {"a": 4.434, "b": 20.212, "c": 13.722}, "sites": [["Ba", "4a", 0, 0.124, 0], ["Ba", "4a", 0, 0.1224, 0.3767], ["Mg", "4a", 0, 0.2187, 0.7107], ["Al", "4a", 0, 0.4295, 0.1228], ["Te", "4a", 0, 0.0497, 0.7305], ["Te", "4a", 0, 0.2964, 0.346], ["Te", "4a", 0, 0.3049, 0.0625], ["Te", "4a", 0, 0.3576, 0.6903], ["Te", "4a", 0, 0.4957, 0.9621]], "relaxed_in": "r²SCAN+rVV10", "starting_structure": "a calculated one from the Alexandria database"}, "ground_state": {"method": "r²SCAN+rVV10", "program": "dft", "energy_above_hull_meV_per_atom": 96, "magnetic_order": "none"}, "notes_on_the_results": {"notes": ["By Löwdin's projections, Al's p orbital along the axis of Vzz holds 0.63 electrons, and the two across it 0.62 each on average. These counts move charge from anions to cations, so they compare only between sites with like neighbours, and to about 0.03 electron. In our tests an imbalance of under 0.2 electron followed the gradient poorly.", "At Ba1, Ba2, Mg, Te1, Te2, Te3, Te4 and Te5, a coarser mesh of k-points may change the gradient by up to a quarter, or by 0.04 × 10²¹ V/m² where it is small.", "Where the asymmetry is near 1, Vzz's sign and axis say little."]}, "run_times": {"this_property": ["r²SCAN+rVV10 single point with electric field gradients, 2 runs (18 atoms): 38 s (144 k-points) and 2.1 min (432 k-points) on 16 vCPUs (Intel Xeon).", "r²SCAN+rVV10 single point (18 atoms, 144 k-points): 64 s on 16 vCPUs (Intel Xeon).", "Together these used 61 vCPU-minutes."]}}